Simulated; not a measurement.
{"formula": "BaAgBiTe3", "space_group": "P2_1/m", "property": "effective masses", "method": {"name": "r²SCAN+rVV10 without spin–orbit coupling or phonons, as the bare bands' conductivity masses, averaged over each edge's carriers at 300 K", "program": "The DFT code and BoltzTraP2 26.3.1", "known_error": "In our tests on two lead chalcogenides, of whose gaps spin–orbit coupling takes much, masses without it were about four times the measured ones or more."}, "notes": ["A carrier's mass is the harmonic mean over directions.", "The distance to the next band is the least at one k-point, among the states within 0.1 eV of the edge.", "Coordinates of k are in the reciprocal axes of the conventional cell.", "The remaining notes are on the crystal's structure and ground state.", "The ground state's two gaps alone don't show whether spin–orbit coupling has inverted the bands.", "r²SCAN+rVV10 puts Cu's and Ag's filled d levels too high, so such a compound's gap is typically 0.6 to 1.1 eV too narrow, and can close.", "With spin–orbit coupling a gap in r²SCAN+rVV10 is usually too narrow, unless the bands are inverted, so it needn't be nearer the real one than the gap without."], "caution": "Some of these results are doubtful; see the notes after them.", "values": {"electron_mass_mₑ": 0.29, "electron_masses_by_direction_mₑ": {"along b": 0.13, "at 5° from a": 0.44, "at 5° from the normal to the ab plane": 5.7}, "electron_density_of_states_mass_mₑ": 0.69, "effective_density_of_conduction_states_at_300_K_per_cm3": 1.5e+19, "conduction_bottom_at": "zone-boundary point k = (0.5, 0, 0)", "distance_to_the_next_conduction_band_eV": 0.26, "hole_mass_mₑ": 0.93, "hole_masses_by_direction_mₑ": {"along b": 0.33, "along a": 4.5, "normal to the ab plane": 45}, "hole_density_of_states_mass_mₑ": 2.6, "effective_density_of_valence_states_at_300_K_per_cm3": 1e+20, "valence_top_at": "Γ", "distance_to_the_next_valence_band_eV": 0.29}, "structure": {"cell": {"a": 9.26, "b": 4.551, "c": 10.009, "beta": 103.71}, "sites": [["Ag", "2e", 0.073, 0.25, 0.0804], ["Ba", "2e", 0.1878, 0.25, 0.7546], ["Bi", "2e", 0.6715, 0.25, 0.6504], ["Te", "2e", 0.1045, 0.25, 0.3783], ["Te", "2e", 0.559, 0.25, 0.3337], ["Te", "2e", 0.7554, 0.25, 0.9745]], "relaxed_in": "r²SCAN+rVV10", "starting_structure": "a calculated one from the Alexandria database"}, "ground_state": {"method": "r²SCAN+rVV10", "program": "dft", "energy_above_hull_meV_per_atom": 4, "magnetic_order": "none"}, "notes_on_the_results": {"notes": ["Spin–orbit coupling, which is left out, takes much of HSE06's gap, so the real masses may be far from these, and even several times lighter.", "Spin–orbit coupling may invert these bands, which would make these masses false."]}, "run_times": {"this_property": ["r²SCAN+rVV10 single point with band energies, 6 runs (12 atoms, 30 k-points): from 9 s (bands at 46 k-points) to 34 s (bands at 320 k-points) on 16 vCPUs (AMD EPYC), summing to 2.1 min.", "r²SCAN+rVV10 single point with band energies (12 atoms, 30 k-points, bands at 1 k-point): 11 s on 4 vCPUs (AMD EPYC).", "BoltzTraP2, band interpolation and Boltzmann transport (12 atoms, 4 bands, 670 irreducible k-points): 25 s on 4 vCPUs (AMD EPYC).", "Together these used 35 vCPU-minutes."]}}